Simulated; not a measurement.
{"formula": "AcH2I", "space_group": "P-3m1", "property": "relaxed structure and formation energy", "method": {"name": "r²SCAN+rVV10", "program": "dft", "known_error": "On layered crystals in our tests, it missed measured formation enthalpies by 0.08 eV per atom and volumes by 1.9% on average."}, "notes": ["The values with spin–orbit coupling rest on a further run, with no atom moved. All the others leave it out.", "The hull is built from a list of measured and predicted phases of these elements, in the same method. Most of those were relaxed by a learned potential and then loosely by DFT, which in a few left the potential's cell as it was.", "The formation energy leaves out zero-point energy, which matters with so much hydrogen.", "A label such as H1 counts that element's sites, in the structure's order.", "The formation energy is relative to fcc Ac, H₂ molecules and solid I₂.", "Our list of phases has no other structure of this formula, so none was compared.", "Actinium has no stable isotope, so this crystal is radioactive.", "The gap in r²SCAN+rVV10 is typically 20 to 30% too narrow, by our tests."], "values": {"formation_energy_eV_per_atom": -1.122, "energy_above_hull_meV_per_atom": 0, "cohesive_energy_eV_per_atom": 3.61, "band_gap_eV": 3.06, "gap_is_direct": false, "least_direct_gap_eV": 3.64, "density_g_per_cm3": 6.43, "volume_Å3_per_atom": 22.97, "magnetic_order": "none", "formation_energy_with_spin_orbit_eV_per_atom": -1.116, "band_gap_with_spin_orbit_eV": 3.03, "least_direct_gap_with_spin_orbit_eV": 3.55, "dimensions_of_bonding": 2, "is_polar": false, "nearest_neighbours_Å": {"Ac–H": 2.48, "H–I": 3.35}, "neighbours": {"Ac": "7 H (3 at 2.48, 1 at 2.53 and 3 at 2.68 Å) and 3 I at 3.37 Å", "H1": "3 Ac at 2.48 Å", "H2": "4 Ac (1 at 2.53 and 3 at 2.68 Å)", "I": "1 H at 3.35 Å and 3 Ac at 3.37 Å"}, "lowest_mixture_of_other_formulas": [{"formula": "AcH3", "space_group": "Fm-3m", "share_of_atoms": 0.5, "formation_energy_eV_per_atom": -0.702, "structure_is_from": "the Materials Project"}, {"formula": "AcHI2", "space_group": "R3m", "share_of_atoms": 0.5, "formation_energy_eV_per_atom": -1.533, "structure_is_from": "Alexandria"}], "energy_above_that_mixture_meV_per_atom": -5}, "structure": {"cell": {"a": 4.272, "c": 11.628}, "sites": [["Ac", "2d", "1/3", "2/3", 0.154], ["H", "2c", 0, 0, 0.1353], ["H", "2d", "1/3", "2/3", 0.9367], ["I", "2d", "1/3", "2/3", 0.6485]], "relaxed_in": "r²SCAN+rVV10", "before_relaxation": {"source": "a calculated one from the Alexandria database", "space_group": "P-3m1", "cell": {"a": 4.279, "c": 11.917}, "sites": [["Ac", "2d", "1/3", "2/3", 0.1505], ["H", "2c", 0, 0, 0.1329], ["H", "2d", "1/3", "2/3", 0.9375], ["I", "2d", "1/3", "2/3", 0.6569]]}}, "notes_on_the_results": {"notes": ["DFT reaches this structure both by itself and after a learned potential has taken the relaxation's first steps. No distortion of lower symmetry was looked for, except any that an order of spins or orbitals brings, so the crystal may be unstable against one.", "Through its 7 H and 3 I, Ac shares faces with 6 Ac, and edges with 3 Ac.", "The strongest bonds, judged by their lengths, form layers, and the shortest contact between those is I–I at 4.24 Å.", "No moments survive from a start with parallel spins.", "The band gap is indirect, from Γ to K. The least direct gap lies at a point near k = (0.07, 0.03, 0.08). Here k is in the reciprocal axes of the conventional cell."]}, "run_times": {"relaxation_and_ground_state": ["The learned potential PET-MAD, first guess at the structure, which DFT may not use (8 atoms): 11 s on 4 vCPUs (AMD EPYC).", "r²SCAN+rVV10 single point, 3 runs (8 atoms): from 10 s (50 k-points) to 38 s (54 k-points, spin-polarised) on 4 vCPUs (AMD EPYC), summing to 74 s.", "r²SCAN+rVV10 relaxation, 3 runs (8 atoms): from 35 s (36 k-points, 5 steps) to 1.8 min (54 k-points, 12 steps) on 4 vCPUs (AMD EPYC), summing to 3.0 min.", "r²SCAN+rVV10 relaxation (8 atoms, 243 k-points, 2 steps): 12 s on 16 vCPUs (AMD EPYC).", "r²SCAN+rVV10 single point with band energies, 3 runs (8 atoms, 54 k-points): from 17 s (bands at 21 k-points) to 20 s (bands at 58 k-points) on 4 vCPUs (AMD EPYC), summing to 55 s.", "r²SCAN+rVV10+SOC single point with band energies (8 atoms, 50 k-points, bands at 12 k-points): 19 s on 16 vCPUs (AMD EPYC).", "Together these used 30 vCPU-minutes."]}}